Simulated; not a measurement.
{"formula": "La4SnSe2S", "space_group": "Imma", "property": "optical response and colour of a metal", "method": {"name": "r²SCAN+rVV10", "program": "dft", "known_error": "In our tests on 21 metals, its reflectance near 633 nm missed the measured one by 4 percentage points in the median, but by 19 to 28 in copper, TiN and AuAl₂, and in an earlier test by 38 in VN."}, "notes": ["The spectrum is that of independent particles, without local fields or spin–orbit coupling. The free electrons' damping isn't calculated, but taken as 0.1 eV. The transitions between bands are smeared by 0.1 eV, and their lifetimes, which would smooth peaks and dips, are left out.", "A reflectance is a flat surface's at normal incidence, and the colour is that of its mirror reflection in daylight. They and ε are means over polarisations. The film is free-standing and has that mean ε, and the sunlight is AM1.5G. The sphere is far smaller than the wavelength, and a value for a range is a mean over photon energy.", "r²SCAN+rVV10 misplaces the f levels of La, so the transitions from or to them are unreliable.", "The lowest plasmon is taken as the first energy at which ε₁ rises through zero with an ε₂ under 2, or under 5 if that zero is sharp. The strongest peak of energy loss can lie far higher. Over 8 eV ε₁ often grazes zero, so the plasmon can be many eV wide, and another zero could have counted. Its energy hasn't been tested against measurement."], "values": {"unscreened_plasma_energy_of_free_electrons_eV": 3.01, "least_unscreened_plasma_energy_over_polarisations_eV": 2.83, "polarisation_of_plasmon_and_onset": "along a", "lowest_plasmon_eV": 11.56, "interband_onset_eV": null, "reflectance_percent": {"450 nm": 28, "550 nm": 32, "633 nm": 33, "650 nm": 34}, "permittivity_at_633_nm": {"ε1": 3.1, "ε2": 8.2}, "interband_ε2": {"0.5 eV": 25, "0.75 eV": 10, "1 eV": 6.3, "1.25 eV": 5.3, "1.5 eV": 7.2, "2 eV": 7.9, "3 eV": 5.9, "5 eV": 7.3}, "colour_CIELAB": {"L*": 63, "a*": 0, "b*": 5, "C*": 5}, "sunlight_absorbed_by_an_opaque_piece_percent": 61, "daylight_through_a_10_nm_film_percent": 50, "width_of_hyperbolic_range_eV": 0.0, "absorption_of_a_small_sphere_in_water_um2_per_um3": {"400 to 700 nm": 20, "700 to 1350 nm": 14}, "mean_interband_ε2_from_800_to_2500_nm": 9.0}, "structure": {"cell": {"a": 8.683, "b": 8.765, "c": 12.347}, "sites": [["La", "8h", 0, 0.0084, 0.7476], ["La", "8i", 0.2435, 0.25, 0.5039], ["Sn", "4a", 0, 0, 0], ["Se", "4b", 0, 0, 0.5], ["Se", "4c", 0.25, 0.25, 0.25], ["S", "4d", 0.25, 0.25, 0.75]], "relaxed_in": "r²SCAN+rVV10", "starting_structure": "a calculated one from the Alexandria database"}, "ground_state": {"method": "r²SCAN+rVV10", "program": "dft", "energy_above_hull_meV_per_atom": 32, "magnetic_order": "none"}, "notes_on_the_results": {"notes": ["The free electrons' plasma energy is 3.01 eV (3.2 along a, 2.8 along b and 3.0 along c). The plasmon is given for light polarised along a, where the crystal conducts best. That polarisation's ε₁ first rises through zero at 1.14 eV, but with an ε₂ of 5.8 that is too damped to count as a plasmon. The lowest zero that is sharp, or has little loss, is the plasmon at 11.56 eV.", "Up to 8 eV, the mean ε₂ of the transitions between bands has local peaks of 8.2 at 1.8 eV and 8.6 at 5.3 eV. For light polarised along a, the ε₂ of the transitions between bands is already over 1 at 0.3 eV, the lowest energy that is looked at, so no onset is given. A clear window, in which it stays under 1 just above the plasmon, is looked for only where the plasmon lies under 5 eV.", "At 633 nm, depending on the polarisation, it reflects 35% along a, 32% along b and 33% along c, a contrast of 3 points.", "Between 0.5 and 5 eV, a small sphere of it in water absorbs with its most prominent peak at 1.14 eV, where its cross-section for each volume is 19 μm² per μm³ and ε is −2.7 + 5.2i for the polarisation that absorbs most. By 5 eV that cross-section has risen further, to 32. The sphere's plasmon needs ε₁ near −3.5 and a small ε₂.", "From 1.15 eV to 1.29 eV, ε₁ is negative for one polarisation and positive for another. But to count as hyperbolic it has to be larger in size than ε₂ in both, and no such range is 0.05 eV wide. Within that stretch it comes nearest at 1.22 eV, where ε is 1.7 + 6.3i along a, −1.8 + 5.8i along b and −0.48 + 5.0i along c."]}, "run_times": {"this_property": ["r²SCAN+rVV10 single point with independent-particle optics (16 atoms, 5×5×5 k-mesh, 320 bands, k·p interpolation between the k-points): 2.9 min on 16 vCPUs (Intel Xeon)."]}}